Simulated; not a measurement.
{"formula": "SrBi(BF4)F6", "space_group": "P2_1/c", "property": "band gap under pressure", "method": {"name": "r²SCAN, from cells of slightly less and more volume with the shape and atoms relaxed, at 0 K", "program": "dft", "known_error": "In our tests of r²SCAN on nine mostly stiff crystals without moments, the gap's dE/d ln V was on average 1.0 eV from the measured one and its dE/dP 7 meV per GPa, though a soft crystal's error per GPa can be many times that."}, "notes": ["The slopes leave out spin–orbit coupling, which can change them.", "The remaining notes are on the crystal's structure and ground state.", "The gap of a halide in r²SCAN is typically 25 to 35% too narrow, by our tests."], "caution": "Some of these results are doubtful; see the notes after them.", "values": {"gap_slope_with_pressure_meV_per_GPa": 23.9, "gap_slope_with_log_volume_eV": -0.61, "least_direct_gap_slope_with_log_volume_eV": -0.65, "hydrostatic_bulk_modulus_GPa": 25.5}, "structure": {"cell": {"a": 8.761, "b": 10.22, "c": 8.697, "beta": 89.36}, "sites": [["Sr", "4e", 0.1883, 0.0293, 0.2542], ["Bi", "4e", 0.3209, 0.056, 0.7407], ["B", "4e", 0.0615, 0.747, 0.4991], ["F", "4e", -0.0045, 0.1664, 0.1171], ["F", "4e", 0.062, 0.1922, 0.4258], ["F", "4e", 0.0933, 0.0523, 0.7128], ["F", "4e", 0.1427, 0.6695, 0.6021], ["F", "4e", 0.1582, 0.6571, 0.938], ["F", "4e", 0.2868, 0.0672, 0.9698], ["F", "4e", 0.3206, 0.2476, 0.2333], ["F", "4e", 0.3347, 0.636, 0.2492], ["F", "4e", 0.3448, 0.0605, 0.5102], ["F", "4e", 0.4516, 0.5657, 0.7299]], "relaxed_in": "r²SCAN", "starting_structure": "a guess, made by putting other elements into another crystal's structure, and relaxing or resizing it with learned potentials"}, "ground_state": {"method": "r²SCAN", "program": "dft", "energy_above_hull_meV_per_atom": 0, "band_gap_eV": 3.48, "band_gap_with_spin_orbit_eV": 3.52, "magnetic_order": "none"}, "notes_on_the_results": {"notes": ["With 2% less and more volume (steps of 0.02 in ln V), and the shape and atoms relaxed, the pressure changes by +0.53 and −0.49 GPa, which is a bulk modulus of 25.5 GPa. Each 1% of volume changes a by 0.43%, b by 0.13% and c by 0.44%, and the angles too.", "The r²SCAN gap changes by +12 meV when squeezed and by −12 meV when stretched, so dE/d ln V is −0.61 eV and dE/dP is 23.9 meV per GPa.", "The least direct gap changes by +13 meV when squeezed and by −13 meV when stretched, so its dE/d ln V is −0.65 eV and its dE/dP is 25.3 meV per GPa.", "A slope of under 1 eV in the volume is within the method's error, so even its sign is unsure."]}, "run_times": {"this_property": ["r²SCAN relaxation in a fixed cell, 9 runs (52 atoms, 54 k-points): from 68 s to 2.6 min (both of those: 5 steps) on 16 vCPUs (Intel Xeon), summing to 17 min.", "r²SCAN single point with band energies, 3 runs (52 atoms, 16 k-points, bands at 51 k-points): 82 to 89 s each on 16 vCPUs (Intel Xeon), summing to 4.3 min.", "Together these used 5.6 vCPU-hours."]}}